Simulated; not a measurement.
{"formula": "CdSO4", "space_group": "Pmn2_1", "property": "relaxed structure and ground state", "method": {"name": "rev-vdW-DF2", "program": "VASP 6.6.1", "in_general": "The crystal is relaxed with density functional theory in VASP, a plane-wave PAW code, using rev-vdW-DF2, a nonlocal van der Waals functional, with spin. DFT starts from a learned potential's guess (PET-MAD or PET-OMat) where that lies near the starting structure, and from the starting structure too where the guess goes far. A few collinear magnetic orders are tried wherever a moment survives, and the relaxation keeps the starting symmetry unless such an order lowers it. All this is at 0 K, for perfectly ordered crystals, without zero-point energy, spin–orbit coupling or a Hubbard U. VASP gives the energies, forces and stresses, and our own optimiser moves the atoms and the cell, with the stress corrected for the finite cutoff.", "caveats": ["This is the usual orthorhombic CdSO₄. We have no sound structure of the trigonal form that has also been reported."]}, "structure": {"cell": {"a": 6.579, "b": 4.728, "c": 4.762}, "sites": [["Cd", "2a", 0, 0.1404, 0], ["S", "2a", 0, 0.6644, 0.4778], ["O", "2a", 0, 0.3553, 0.4205], ["O", "2a", 0, 0.7004, 0.7887], ["O", "4b", 0.1806, 0.8052, 0.3445]], "relaxed_in": "rev-vdW-DF2", "starting_structure": "a measured one from the Crystallography Open Database", "before_relaxation": {"space_group": "Pmn2_1", "cell": {"a": 6.558, "b": 4.698, "c": 4.719}, "sites": [["Cd", "2a", 0, 0.1416, 0], ["S", "2a", 0, 0.6657, 0.4806], ["O", "2a", 0, 0.36, 0.4203], ["O", "2a", 0, 0.7009, 0.7921], ["O", "4b", 0.1798, 0.8052, 0.3513]]}}, "values": {"volume_Å3_per_atom": 12.35, "density_g_per_cm3": 4.67, "formation_energy_eV_per_atom": -1.43, "band_gap_eV": 3.16, "least_direct_gap_eV": 3.46, "magnetic_order": "none"}, "measured": ["Measured at an unlisted temperature: a = 6.558 Å, b = 4.698 Å and c = 4.719 Å (Zeitschrift für Kristallographie 153, 121, 1980; COD 8103529). The relaxed volume is 1.9% larger. In the measured cell, the relaxed fractional coordinates put every atom within 0.03 Å of its measured place."], "notes_on_the_results": {"notes": ["Relaxed CdSO₄: space group Pmn2_1, 12 atoms in the primitive cell, 12.35 Å³ per atom, 4.67 g/cm³", "Neighbours: Cd has 8 O at 2.24 to 2.94 Å. S has 4 O (2 at 1.49 and 2 at 1.50 Å). O1 has 1 S at 1.49 Å and 2 Cd at 2.25 and 2.94 Å. O2 has 1 S at 1.49 Å and 2 Cd at 2.31 and 2.83 Å. O3 has 1 S at 1.50 Å and 2 Cd at 2.24 and 2.57 Å. The shortest Cd–S distance is 3.20 Å.", "Formation energy: −1.430 eV per atom, from hcp Cd (space group P6_3/mmc), orthorhombic S₈ (space group Fddd) and O₂ molecules.", "Magnetism: no moments survive from a start with parallel spins.", "Band gap (rev-vdW-DF2): 3.16 eV, indirect, from the zone-boundary point k = (0, 0.5, 0) to Γ. The least direct gap is 3.46 eV, at Γ. Here k is in the reciprocal axes of the conventional cell."]}, "run_times": {"this_calculation": ["VASP, rev-vdW-DF2 single point, 2 runs (12 atoms): 45 s (36 k-points, spin-polarised, light settings) and 72 s (150 k-points) on 16 vCPUs (Intel Xeon).", "The learned potential PET-OMat, finite-difference Hessian to precondition DFT's relaxation (12 atoms): 10 s on 4 vCPUs (Intel Xeon).", "VASP, rev-vdW-DF2 relaxation (12 atoms, 36 k-points, 4 steps): 1.8 min on 16 vCPUs (Intel Xeon).", "VASP, rev-vdW-DF2 single point with band energies (12 atoms, 72 k-points, bands at 131 k-points): 2.4 min on 16 vCPUs (Intel Xeon).", "Together these used 99 vCPU-minutes."]}}